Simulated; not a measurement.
{"fragment": "H", "formula": "H", "covered_by": "(EtCp)*, 3 in the cell, or 1.9 a nm²", "abbreviations": {"EtCp": "ethylcyclopentadienyl, C7H9"}, "face": "CoSi(100)", "about": "Part of a network of reactions for the thermal atomic layer deposition of CoSi on itself. The slab was cut from the crystal at rev-vdW-DF2's lattice (a = 4.419 Å), and is 7.5 Å thick, with its lowest 50% of atoms held and Co and Si outermost. In rev-vdW-DF2 it had the lowest surface energy, by only 1 to 3%, of 29 endings of 6 low-index faces that aren't polar, each in its smallest cell, at chemical potentials midway between those of the film's equilibria with its two neighbouring solids. In rev-vdW-DF2's tests of this slab with Cl, CO and an adatom, a finer k-mesh than the energies' moved an energy of adsorption by up to 0.008 eV (0.5%), a wider cell (where the site was the same) by 0.005 eV (0.3%), and more held layers by 0.01 eV (0.7%), where the percentages are of those energies' mean size. The clean slab has no moment in rev-vdW-DF2, but r²SCAN+rVV10 has a magnetic state that is 20 meV an atom lower, which isn't used.", "method": "Plane-wave PAW DFT in our DFT code. rev-vdW-DF2 made the structures and vibrations, from starts that learned potentials proposed, and r²SCAN+rVV10, optB88-vdW and RPBE are single points on those structures. optB88-vdW is close kin to rev-vdW-DF2, so their agreement shows little. RPBE has no dispersion, so it binds large fragments too weakly, to the slab and to each other. A star marks what is adsorbed. Energies are electronic, with no zero-point energy unless they say so. PET-MAD ran with D3 dispersion. The slab is Co64Si64, with its lowest 64 atoms held, in a cell of 1.56 nm² by 25 Å, with a dipole correction. Its k-mesh is 2×2 shifted for structures and 2×2 shifted for energies, which are extrapolated from a Gaussian smearing of 0.2 eV. Each energy had a search for lower electronic states. rev-vdW-DF2's also tested for a magnet, and the other methods have spin only where it found one. In a bond or a structure the slab's atoms are marked (s) and the layer's (l), and z is from the slab's highest atom under the layer alone. Atoms count as bonded within 1.22 times the sum of their covalent radii plus 0.1 Å, and hollows of different stacking aren't told apart. Wavenumbers are with the slab held still, so by the reduced mass the stretch of a bond to one of its atoms is too low, by up to about half where that atom is much the lighter. The layer is held still too, so the stretch of a heavy atom's bond to one of its light atoms can be several times too low. The layer's copies are spectators, and whatever the equation names is added to them. Every structure has that same count, which stay whole on the slab but are arranged anew, and its energy is taken against the layer alone, as its own search arranged it, which needn't be the lowest way. What is added can squeeze the spectators into the rest of a small cell, which can cost more than on a wide face at this coverage. Only a metal atom that is added, bare or in a complex, may bond to spectators, and not if one of its ligands is their like. Any other bond to one counts as another species, and so as another step. Whether such a layer would form, or last at a process's temperature, isn't tested here.", "the_layer_alone_in_rev-vdW-DF2": {"copies_by_their_bonds": {"C to 1 Co (×2); C to 1 Si": 3}}, "known_errors": ["Against 9 binding energies of H, O and small molecules on Ru, Rh and Ir, derived from measurements, the mean absolute error was 0.33 eV (29% of the mean size) in rev-vdW-DF2, 0.49 (43%) in r²SCAN+rVV10, 0.33 (29%) in optB88-vdW and 0.29 (25%) in RPBE. In rev-vdW-DF2, all of them were too strong. RPBE's error is mostly that of NH₃ and two alkanes, which it binds too weakly or not at all. In rev-vdW-DF2, 7 differences between them of over 0.2 eV (0.61 on average) were 25% off, and 100% had the right sign. So rev-vdW-DF2 missed our pass mark (0.2 eV and 25%, with differences under 50% off and 85% right in sign). Trends between faces are barely tested. No measured case had a halogen, a precursor or a large ligand, or was on Mo or a compound.", "That check is of clean faces. Among spectators only two values were checked, water's binding among O on Ru and CO's barrier to burning among O on Rh (with 0.44 of a layer, against the measured 0.5), and the mean absolute error was 0.18 eV (20% of the mean size) in rev-vdW-DF2, 0.33 (37%) in r²SCAN+rVV10, 0.18 (21%) in optB88-vdW and 0.27 (30%) in RPBE. These are too few for a pass.", "A lower arrangement may exist. A fragment that is no step's reactant has seldom had such a start.", "Of 161 random states and tops on covered faces, a search twice as long from another seed found one lower by over 0.1 eV for 29 (18%), by 1.12 eV at most, and only a higher one for 25. It found one for 1 of the 2 that had none.", "In 14 random cases with no spin in the narrower cells, VASP's r²SCAN+rVV10 gave the saddles' heights over their two ends within 0.008 eV of this program's on average (1.0% of their mean size), and 0.04 eV at worst."], "search": "The learned potential PET-MAD relaxed 72 starts, and then 32 changes to the lowest. Some were set aside, as it bonded to a spectator (7 starts); a spectator broke up (5 starts). Another learned potential relaxed the lowest again. DFT relaxed 4 of the proposed structures.", "reaction": "0.5 H2(g) → H*", "its_energy_eV": {"covered": {"rev-vdW-DF2": -0.24, "r²SCAN+rVV10": -0.32, "optB88-vdW": -0.23, "RPBE": -0.09, "range": "0.23 eV, 105% of their mean size (0.09 eV without RPBE)", "signs": "agree"}, "clean": {"rev-vdW-DF2": -0.22, "r²SCAN+rVV10": -0.29, "optB88-vdW": -0.19, "RPBE": -0.12}}, "rise_from_the_clean_face_eV": {"rev-vdW-DF2": -0.02, "r²SCAN+rVV10": -0.03, "optB88-vdW": -0.04, "RPBE": 0.03, "range": "0.07 eV, of values near zero (0.02 eV without RPBE)", "signs": "too near zero to tell"}, "in_rev-vdW-DF2": {"bonded": "H to 1 Co", "bonded_on_the_clean_face": "H to 1 Co and 1 Si", "bonds_to_the_slab_Å": {"H1–Co(s)": [1.51]}, "bader_charge_e": -0.22, "work_function_eV": {"the_layer_alone": 4.06, "with_it": 4.13}, "wavenumbers_cm-1": "355 390 1821", "to_the_nearest_spectators_Å": ["H1–H(l) 2.50", "H1–H(l) 2.62", "H1–H(l) 3.60"], "structure_Å": "H1 0.00 0.00 1.36; Co(s) 0.00 -0.30 -0.12; H(l) -1.70 -1.36 2.59; H(l) 2.04 1.51 2.04; H(l) -1.84 2.95 2.29"}, "notes": ["Some of the clean face's values are from a cell of another width."], "run_times": ["a search for a fragment's layers with the learned potential PET-MAD (288 atoms): 15,707 s on 16 vCPUs (AMD EPYC).", "anneals by molecular dynamics, and relaxations with a learned potential, and not DFT (176 atoms): 137 s on one shared H100.", "relaxations with a learned potential, and not DFT, 2 runs (176 to 177 atoms): 2 s each on one shared H100.", "rev-vdW-DF2 relaxation of a slab in our DFT code, 9 runs (176 to 177 atoms): 148 to 622 s each on 16 vCPUs (AMD EPYC, Intel Xeon).", "rev-vdW-DF2 single point on a slab in our DFT code, with a search for lower electronic states, 5 runs (176 to 177 atoms): 99 to 4,576 s each on 16 vCPUs (AMD EPYC, Intel Xeon).", "a search for a fragment's poses with the learned potential PET-MAD (129 atoms): 104 s on 16 vCPUs (Intel Xeon).", "a search for a fragment's poses among spectators with the learned potential PET-MAD (177 atoms): 1,418 s on 16 vCPUs (Intel Xeon).", "r²SCAN+rVV10 single point on a slab in our DFT code, with a search for lower electronic states, 2 runs (176 to 177 atoms): 273 to 277 s each on 16 vCPUs (AMD EPYC).", "optB88-vdW single point on a slab in our DFT code, with a search for lower electronic states, 2 runs (176 to 177 atoms): 103 to 111 s each on 16 vCPUs (Intel Xeon).", "RPBE single point on a slab in our DFT code, with a search for lower electronic states, 2 runs (176 to 177 atoms): 51 to 55 s each on 16 vCPUs (AMD EPYC, Intel Xeon).", "rev-vdW-DF2 force constants of an adsorbate by finite differences in our DFT code (177 atoms): 405 s on 16 vCPUs (Intel Xeon)."]}